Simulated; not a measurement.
{"formula": "CaMg(CO3)2", "space_group": "R-3", "property": "the electronic and static permittivities, Born charges and optical vibrations at Γ", "method": {"name": "the dielectric response, starting from the crystal as relaxed in HSE06+D3", "program": "our DFT code", "run_in": "HSE06+D3", "as_run": ["Our DFT code calculated the response to a field and the vibrations at Γ by perturbation theory in HSE06+D3, for the relaxed crystal. The force constants come from a coarser k-mesh than usual, and are corrected by the change that r²SCAN shows between the two."], "by_quantity": ["birefringence: HSE06+D3, of the electrons alone, at long wavelengths; in size", "refractive index: HSE06+D3, of the electrons alone, at long wavelengths"], "in_general": "Perturbation theory gives the electronic permittivity and, except in most magnets, the Born charges. Where it can't take the ground state's functional, another stands in. Harmonic vibrations give the ions' part. Against measurements, r²SCAN's electronic permittivity was typically 5% off (HSE06's 2%), at worst 31% high or 66% low, and the top frequency 3%. Across 120 crystals, r²SCAN's static permittivity was typically 4% off below 20, and 21% above. Our DFT code gives the electrons' response and force constants. A repeat uses VASP. Our own scripts take slopes where runs give only forces or Berry phases, impose symmetry and sum rules, find the modes, and apply Gonze and Lee's formulas."}, "notes": ["Our DFT code calculated the response to a field and the vibrations at Γ by perturbation theory in HSE06+D3, for the relaxed crystal. The force constants come from a coarser k-mesh than usual, and are corrected by the change that r²SCAN shows between the two."], "structure": {"cell": {"a": 4.785, "c": 15.855}, "sites": [["Ca", "3a", 0, 0, 0], ["Mg", "3b", 0, 0, 0.5], ["C", "6c", 0, 0, 0.2427], ["O", "18f", 0.0341, 0.2823, 0.2438]], "relaxed_in": "HSE06+D3", "starting_structure": "a measured one from the Crystallography Open Database"}, "values": {"electronic_permittivity": 2.6, "static_permittivity": 7.3, "refractive_index": 1.611, "birefringence": 0.165, "lowest_optical_vibration_at_Γ_in_cm⁻¹": 157, "highest_vibration_at_Γ_without_the_longitudinal_shift_in_cm⁻¹": 1504, "highest_vibration_at_Γ_with_the_longitudinal_shift_in_cm⁻¹": 1640}, "notes_on_the_results": {"notes": ["Electronic permittivity ε∞, with the ions held: 2.77 in the plane of a and b and 2.25 along c, with a mean of 2.60. Well below the gap and above the vibrations, the mean gives a refractive index of 1.611, and the birefringence is 0.165, with the lower index for a field along c.", "Born charges in e, as means over directions: Ca +2.44, Mg +2.25, C +2.26 (principal values +0.48, +3.16 and +3.16), O −1.54 (principal values −2.48, −1.29 and −0.84).", "Static permittivity, with the ions free and the cell held: 7.73 in the plane of a and b and 6.30 along c, with a mean of 7.26. Of the 4.66 that the ions add to the mean, 1.29 comes from the vibration at 158 cm⁻¹ (kinetic energy 61% O and 35% Ca), 1.19 from that at 360 cm⁻¹ (62% Mg and 32% O) and 0.89 from that at 157 cm⁻¹ (68% O and 27% Ca). The polar vibrations' mean frequency, weighted by what each adds and taken over inverse squares, is 209 cm⁻¹.", "Optical vibrations at Γ, without the longitudinal shift, run from 157 to 1504 cm⁻¹, and number 27. The lowest one's kinetic energy is 68% O and 27% Ca, and the highest one's 74% C and 26% O. With the field that a long polar wave brings, the highest frequency in any direction is 1640 cm⁻¹."]}, "run_times": {"this_calculation": ["Our DFT code, HSE06+D3 DFPT Γ-point phonons with their ground state (10 atoms, 81 k-points): 8.5 min on 16 vCPUs (AMD EPYC).", "Our DFT code, r²SCAN DFPT Γ-point phonons with their ground state, 2 runs (10 atoms): 29 s (98 k-points) and 38 s (81 k-points) on 16 vCPUs.", "Our DFT code, HSE06 single point (10 atoms, 25 k-points): 7 s on 16 vCPUs (AMD EPYC).", "Our DFT code, HSE06 DFPT permittivity and Born charges with their ground state (10 atoms, 25 k-points, 72-point k-mesh for the field's response in a reduced basis, 3×3×3 k-mesh for the exact exchange in that response): 6.3 min on 32 vCPUs (Intel Xeon).", "Together these used 5.9 vCPU-hours."]}}